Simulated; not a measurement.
{"series": "AlN with 3n Ge on cation sites and n cation vacancies, in a cell of 48 formula units, stress-free", "what_changes": "the number n", "about": "These values are gathered from the members' own records, and the series may have further members that aren't given here. A pair of members is compared in the methods that have both. The methods disagree on it if two put it in opposite orders, each by more than any stated margin, and it's otherwise too close to tell if one is within that margin. Signs are counted likewise. A percentage is null where the mean size is within the margin. Agreement between methods doesn't show that they're right.", "quantities": [{"quantity": "the rock salt phase's energy over the wurtzite phase's, in meV per formula unit", "methods_and_checks": ["DFT, from structures that the learned potential PET-MAD proposed. Each semilocal functional has its own relaxations, and any other method is a single point on those of r²SCAN+rVV10. Rock salt's cations are always quasi-random. The nearest checks against measurements follow, for r²SCAN+rVV10. The dopant's share past which rock salt is lower than wurtzite, against where it first appears in films: 33% off on 4 values (mark 25%). This missed our marks. It's 49% against 35 to 40% in AlScN, 37% against 58% in ZnMgO, and 19% against 30% in AlCrN."], "members": [{"member": "n = 0 (Al48N48)", "r²SCAN+rVV10": 300.9, "r²SCAN": 342.2, "PBEsol": 208.7, "LDA": 194.0, "HSE06": 290.4, "RPA@r²SCAN": 313.4}, {"member": "n = 1 (Al44Ge3N48)", "r²SCAN+rVV10": 312.1, "r²SCAN": 354.3, "PBEsol": 221.7, "LDA": 208.0, "HSE06": 307.1}, {"member": "n = 2 (Al40Ge6N48)", "r²SCAN+rVV10": 335.9, "r²SCAN": 378.8, "PBEsol": 246.5, "LDA": 233.6, "HSE06": 336.2}, {"member": "n = 3 (Al36Ge9N48)", "r²SCAN+rVV10": 358.7, "r²SCAN": 401.9, "PBEsol": 270.1, "LDA": 258.6, "HSE06": 365.1}], "agreement": {"margin": 2.0, "all methods": {"on_each_member's_sign": {"agree": 4, "disagree": 0}, "on_each_pair's_order": {"agree": 6, "disagree": 0}}, "r²SCAN against r²SCAN+rVV10": {"on_each_member's_sign": {"agree": 4, "disagree": 0}, "on_each_pair's_order": {"agree": 6, "disagree": 0}, "mean_difference": 42.4, "mean_absolute_difference_as_percent_of_the_mean_size": 13.0, "mean_absolute_difference_in_changes_between_members_as_percent_of_their_mean_size": 3.2}, "PBEsol against r²SCAN+rVV10": {"on_each_member's_sign": {"agree": 4, "disagree": 0}, "on_each_pair's_order": {"agree": 6, "disagree": 0}, "mean_difference": -90.1, "mean_absolute_difference_as_percent_of_the_mean_size": 27.6, "mean_absolute_difference_in_changes_between_members_as_percent_of_their_mean_size": 6.0}, "LDA against r²SCAN+rVV10": {"on_each_member's_sign": {"agree": 4, "disagree": 0}, "on_each_pair's_order": {"agree": 6, "disagree": 0}, "mean_difference": -103.0, "mean_absolute_difference_as_percent_of_the_mean_size": 31.6, "mean_absolute_difference_in_changes_between_members_as_percent_of_their_mean_size": 11.3}, "HSE06 against r²SCAN+rVV10": {"on_each_member's_sign": {"agree": 4, "disagree": 0}, "on_each_pair's_order": {"agree": 6, "disagree": 0}, "mean_difference": -2.2, "mean_absolute_difference_as_percent_of_the_mean_size": 1.7, "mean_absolute_difference_in_changes_between_members_as_percent_of_their_mean_size": 28.4}}}, {"quantity": "the wurtzite phase's gap, in eV", "methods_and_checks": ["DFT, from structures that the learned potential PET-MAD proposed. Each semilocal functional has its own relaxations, and any other method is a single point on those of r²SCAN+rVV10. The gap counts a defect's level. The nearest checks against measurements follow. The HSE06 gap, against AlScN, AlBN, AlYN and ZnMgO films: 12% off on 13 values (mark 10%); the changes are 39% off; 7 of 8 go the right way. This missed our marks."], "members": [{"member": "n = 0 (Al48N48)", "r²SCAN+rVV10": 4.89, "r²SCAN": 4.9, "PBEsol": 4.11, "LDA": 4.42, "HSE06": 5.63, "G₀W₀@r²SCAN": 6.42}, {"member": "n = 1 (Al44Ge3N48)", "r²SCAN+rVV10": 3.14, "r²SCAN": 3.15, "PBEsol": 2.51, "LDA": 2.74, "HSE06": 3.96}, {"member": "n = 2 (Al40Ge6N48)", "r²SCAN+rVV10": 2.79, "r²SCAN": 2.79, "PBEsol": 2.19, "LDA": 2.42, "HSE06": 3.64}, {"member": "n = 3 (Al36Ge9N48)", "r²SCAN+rVV10": 2.97, "r²SCAN": 2.96, "PBEsol": 2.36, "LDA": 2.59, "HSE06": 3.82}], "agreement": {"margin": 0.03, "all methods": {"on_each_member's_sign": {"agree": 4, "disagree": 0}, "on_each_pair's_order": {"agree": 6, "disagree": 0}}, "r²SCAN against r²SCAN+rVV10": {"on_each_member's_sign": {"agree": 4, "disagree": 0}, "on_each_pair's_order": {"agree": 6, "disagree": 0}, "mean_difference": 0.0025, "mean_absolute_difference_as_percent_of_the_mean_size": 0.2, "mean_absolute_difference_in_changes_between_members_as_percent_of_their_mean_size": 1.1}, "PBEsol against r²SCAN+rVV10": {"on_each_member's_sign": {"agree": 4, "disagree": 0}, "on_each_pair's_order": {"agree": 6, "disagree": 0}, "mean_difference": -0.655, "mean_absolute_difference_as_percent_of_the_mean_size": 19.0, "mean_absolute_difference_in_changes_between_members_as_percent_of_their_mean_size": 8.7}, "LDA against r²SCAN+rVV10": {"on_each_member's_sign": {"agree": 4, "disagree": 0}, "on_each_pair's_order": {"agree": 6, "disagree": 0}, "mean_difference": -0.405, "mean_absolute_difference_as_percent_of_the_mean_size": 11.7, "mean_absolute_difference_in_changes_between_members_as_percent_of_their_mean_size": 4.9}, "HSE06 against r²SCAN+rVV10": {"on_each_member's_sign": {"agree": 4, "disagree": 0}, "on_each_pair's_order": {"agree": 6, "disagree": 0}, "mean_difference": 0.815, "mean_absolute_difference_as_percent_of_the_mean_size": 23.6, "mean_absolute_difference_in_changes_between_members_as_percent_of_their_mean_size": 5.6}}}, {"quantity": "the barrier to uniform reversal by the layered hexagonal structure, in meV per formula unit", "methods_and_checks": ["DFT, from structures that the learned potential PET-MAD proposed. Each semilocal functional has its own relaxations, and any other method is a single point on those of r²SCAN+rVV10. A barrier is its top over the starting state, so it leaves out the larger climb from any lower structure on the way. Barriers have no measured values. The nearest checks against measurements follow, for r²SCAN+rVV10. The steepest slope of a uniform reversal's energy against its polarisation, in stress-free cells, against alloy films' coercive fields: 4.0 times as large on 9 values (mark 50%). This missed our marks. In clamped AlScN it's 6 times. Films switch by nuclei and moving walls. That slope's relative changes, against those of coercive fields: the changes are 39% off; 12 of 14 go the right way. This met our marks."], "members": [{"member": "n = 0 (Al48N48)", "r²SCAN+rVV10": 226.2, "r²SCAN": 234.8, "PBEsol": 194.5, "LDA": 194.1, "HSE06": 223.6, "RPA@r²SCAN": 243.0}, {"member": "n = 1 (Al44Ge3N48)", "r²SCAN+rVV10": 226.3, "r²SCAN": 235.7, "PBEsol": 193.8, "LDA": 193.0, "HSE06": 224.5}, {"member": "n = 2 (Al40Ge6N48)", "r²SCAN+rVV10": 226.5, "r²SCAN": 236.9, "PBEsol": 193.1, "LDA": 191.6, "HSE06": 225.2}, {"member": "n = 3 (Al36Ge9N48)", "r²SCAN+rVV10": 224.2, "r²SCAN": 234.8, "PBEsol": 190.4, "LDA": 188.3, "HSE06": 223.4}], "agreement": {"margin": 2.0, "all methods": {"on_each_member's_sign": {"agree": 4, "disagree": 0}, "on_each_pair's_order": {"agree": 0, "disagree": 1, "too_close_to_tell": 5}}, "r²SCAN against r²SCAN+rVV10": {"on_each_member's_sign": {"agree": 4, "disagree": 0}, "on_each_pair's_order": {"agree": 1, "disagree": 0, "too_close_to_tell": 5}, "mean_difference": 9.75, "mean_absolute_difference_as_percent_of_the_mean_size": 4.3, "mean_absolute_difference_in_changes_between_members_as_percent_of_their_mean_size": null}, "PBEsol against r²SCAN+rVV10": {"on_each_member's_sign": {"agree": 4, "disagree": 0}, "on_each_pair's_order": {"agree": 2, "disagree": 0, "too_close_to_tell": 4}, "mean_difference": -32.8, "mean_absolute_difference_as_percent_of_the_mean_size": 14.5, "mean_absolute_difference_in_changes_between_members_as_percent_of_their_mean_size": null}, "LDA against r²SCAN+rVV10": {"on_each_member's_sign": {"agree": 4, "disagree": 0}, "on_each_pair's_order": {"agree": 2, "disagree": 0, "too_close_to_tell": 4}, "mean_difference": -34.0, "mean_absolute_difference_as_percent_of_the_mean_size": 15.1, "mean_absolute_difference_in_changes_between_members_as_percent_of_their_mean_size": null}, "HSE06 against r²SCAN+rVV10": {"on_each_member's_sign": {"agree": 4, "disagree": 0}, "on_each_pair's_order": {"agree": 0, "disagree": 0, "too_close_to_tell": 6}, "mean_difference": -1.62, "mean_absolute_difference_as_percent_of_the_mean_size": 0.7, "mean_absolute_difference_in_changes_between_members_as_percent_of_their_mean_size": null}}}, {"quantity": "the barrier on the lowest free path found, in meV per formula unit", "methods_and_checks": ["DFT, from structures that the learned potential PET-MAD proposed. Each semilocal functional has its own relaxations, and any other method is a single point on those of r²SCAN+rVV10. A barrier is its top over the starting state, so it leaves out the larger climb from any lower structure on the way. On a free path the rows of atoms needn't reverse in step, so its barrier depends on the cell's size. The main method is r²SCAN+rVV10. The other methods have only the saddle that is highest in the main one. Barriers have no measured values. The nearest checks against measurements follow, for r²SCAN+rVV10. The steepest slope of a uniform reversal's energy against its polarisation, in stress-free cells, against alloy films' coercive fields: 4.0 times as large on 9 values (mark 50%). This missed our marks. In clamped AlScN it's 6 times. Films switch by nuclei and moving walls. That slope's relative changes, against those of coercive fields: the changes are 39% off; 12 of 14 go the right way. This met our marks."], "members": [{"member": "n = 0 (Al48N48)", "r²SCAN+rVV10": 95.0, "r²SCAN": 91.4, "PBEsol": 92.5, "LDA": 96.0, "HSE06": 92.0}, {"member": "n = 1 (Al44Ge3N48)", "r²SCAN+rVV10": 81.1, "r²SCAN": 77.8, "PBEsol": 78.6, "LDA": 81.8, "HSE06": 77.8}, {"member": "n = 2 (Al40Ge6N48)", "r²SCAN+rVV10": 83.9, "r²SCAN": 80.5, "PBEsol": 81.6, "LDA": 84.0, "HSE06": 80.1}, {"member": "n = 3 (Al36Ge9N48)", "r²SCAN+rVV10": 71.7, "r²SCAN": 68.4, "PBEsol": 68.8, "LDA": 71.4, "HSE06": 67.1}], "agreement": {"margin": 2.0, "all methods": {"on_each_member's_sign": {"agree": 4, "disagree": 0}, "on_each_pair's_order": {"agree": 6, "disagree": 0}}, "r²SCAN against r²SCAN+rVV10": {"on_each_member's_sign": {"agree": 4, "disagree": 0}, "on_each_pair's_order": {"agree": 6, "disagree": 0}, "mean_difference": -3.4, "mean_absolute_difference_as_percent_of_the_mean_size": 4.1, "mean_absolute_difference_in_changes_between_members_as_percent_of_their_mean_size": 1.4}, "PBEsol against r²SCAN+rVV10": {"on_each_member's_sign": {"agree": 4, "disagree": 0}, "on_each_pair's_order": {"agree": 6, "disagree": 0}, "mean_difference": -2.55, "mean_absolute_difference_as_percent_of_the_mean_size": 3.1, "mean_absolute_difference_in_changes_between_members_as_percent_of_their_mean_size": 2.5}, "LDA against r²SCAN+rVV10": {"on_each_member's_sign": {"agree": 4, "disagree": 0}, "on_each_pair's_order": {"agree": 6, "disagree": 0}, "mean_difference": 0.375, "mean_absolute_difference_as_percent_of_the_mean_size": 0.6, "mean_absolute_difference_in_changes_between_members_as_percent_of_their_mean_size": 6.2}, "HSE06 against r²SCAN+rVV10": {"on_each_member's_sign": {"agree": 4, "disagree": 0}, "on_each_pair's_order": {"agree": 6, "disagree": 0}, "mean_difference": -3.68, "mean_absolute_difference_as_percent_of_the_mean_size": 4.4, "mean_absolute_difference_in_changes_between_members_as_percent_of_their_mean_size": 7.3}}}, {"quantity": "the polarisation that reverses by the layered hexagonal structure, in μC/cm²", "methods_and_checks": ["DFT, from structures that the learned potential PET-MAD proposed. Each semilocal functional has its own relaxations, and any other method is a single point on those of r²SCAN+rVV10. The nearest checks against measurements follow, for r²SCAN+rVV10. The polarisation, against the remanent one of AlScN, AlBN, AlYN, AlGdN, GaScN and ZnMgO films: 7% off on 15 values (mark 10%); the changes are 37% off; 6 of 6 go the right way. This met our marks."], "members": [{"member": "n = 0 (Al48N48)", "r²SCAN+rVV10": 135.0, "r²SCAN": 134.7, "PBEsol": 133.8, "LDA": 136.0}, {"member": "n = 1 (Al44Ge3N48)", "r²SCAN+rVV10": 134.7, "r²SCAN": 134.5, "PBEsol": 133.5, "LDA": 135.7}, {"member": "n = 2 (Al40Ge6N48)", "r²SCAN+rVV10": 135.0, "r²SCAN": 134.7, "PBEsol": 133.8, "LDA": 135.9}, {"member": "n = 3 (Al36Ge9N48)", "r²SCAN+rVV10": 135.9, "r²SCAN": 135.6, "PBEsol": 134.6, "LDA": 136.7}], "agreement": {"margin": 0.3, "all methods": {"on_each_member's_sign": {"agree": 4, "disagree": 0}, "on_each_pair's_order": {"agree": 3, "disagree": 0, "too_close_to_tell": 3}}, "r²SCAN against r²SCAN+rVV10": {"on_each_member's_sign": {"agree": 4, "disagree": 0}, "on_each_pair's_order": {"agree": 3, "disagree": 0, "too_close_to_tell": 3}, "mean_difference": -0.275, "mean_absolute_difference_as_percent_of_the_mean_size": 0.2, "mean_absolute_difference_in_changes_between_members_as_percent_of_their_mean_size": 8.3}, "PBEsol against r²SCAN+rVV10": {"on_each_member's_sign": {"agree": 4, "disagree": 0}, "on_each_pair's_order": {"agree": 3, "disagree": 0, "too_close_to_tell": 3}, "mean_difference": -1.22, "mean_absolute_difference_as_percent_of_the_mean_size": 0.9, "mean_absolute_difference_in_changes_between_members_as_percent_of_their_mean_size": 8.3}, "LDA against r²SCAN+rVV10": {"on_each_member's_sign": {"agree": 4, "disagree": 0}, "on_each_pair's_order": {"agree": 3, "disagree": 0, "too_close_to_tell": 3}, "mean_difference": 0.925, "mean_absolute_difference_as_percent_of_the_mean_size": 0.7, "mean_absolute_difference_in_changes_between_members_as_percent_of_their_mean_size": 19.4}}}]}